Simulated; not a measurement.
{"formula": "RbU(SO4)2", "space_group": "P6_3/mmc", "property": "refractive index and optical absorption", "method": {"name": "r²SCAN+U by independent particles, moved to HSE06's gap, without excitons, local fields, phonons or spin–orbit coupling", "program": "dft", "known_error": "We have no test on magnets, and in our tests on 54 other crystals with direct gaps over 1.2 eV, it missed the refractive index measured below the gap by 3% on average."}, "notes": ["In a magnet one shift for all transitions is crude, and those within an ion's own shell, which colour many such crystals, are missing. With uranium, spin–orbit coupling could lower the edge by anything from almost nothing to about 1.2 eV, and no value from this spectrum is corrected for that. If p, d or f levels of uranium form a band edge, spin–orbit coupling mixes them, which can brighten a weak or forbidden transition, though not one that parity forbids. r²SCAN+U misplaces the f levels of uranium, so the transitions from or to them are unreliable.", "Spin–orbit coupling, which is left out, splits a partly filled f shell, and may change the gap and this spectrum markedly.", "The onsets share the error of HSE06's gap. We have no test on such magnets, and in our tests on four magnetic dioxides of actinides HSE06 missed the measured gap by 0.3 eV on average.", "The remaining notes are on the crystal's structure and ground state.", "A real form can lie above another if it is made at high pressure or temperature. DFT can also misrank two forms, as r²SCAN puts rutile above anatase, and hcp Co above bcc.", "The ground state's moments on uranium are the spins alone, without the orbital moments that spin–orbit coupling brings. The real moments on uranium, and their order, may be quite different, or they may vanish.", "In our tests on UO₂, CeO₂ and CeF₃, the gap in r²SCAN+U was about 1 to 3 eV too narrow (against the measured gaps in Chen and Kaltsoyannis, J. Phys. Chem. C 126, 11426, 2022; Lukens et al., Chemical Science, 2023; and Itoh et al., Journal of Luminescence, 2009).", "With spin–orbit coupling a gap in r²SCAN+U is usually too narrow, so it needn't be nearer the real one than the gap without.", "r²SCAN+U can choose the wrong magnetic order, or give one to a crystal that really has none."], "caution": "The crystal's structure or ground state is in some doubt; see the notes after the results.", "structure": {"cell": {"a": 5.325, "c": 14.1}, "sites": [["Rb", "2c", "1/3", "2/3", 0.25], ["U", "2a", 0, 0, 0], ["S", "4f", "1/3", "2/3", 0.5967], ["O", "4f", "1/3", "2/3", 0.009], ["O", "12k", 0.1819, 0.3638, 0.6312]], "relaxed_in": "r²SCAN+U (U = 1 eV on uranium)", "starting_structure": "a measured one from the Crystallography Open Database"}, "values": {"refractive_index_at_long_wavelengths": 1.7, "electronic_permittivity": 2.88, "refractive_index_at_589_nm": 1.72, "refractive_index_at_589_nm_by_polarisation": {"across c": 1.72, "along c": 1.71}, "birefringence_at_long_wavelengths": 0.012, "birefringence_at_589_nm": 0.014, "abbe_number": 42, "onset_of_direct_absorption_at_1_per_μm_eV": 3.64, "onset_above_band_gap_eV": 0.33, "onset_of_direct_absorption_at_10_per_μm_eV": 4.77, "direct_absorption_at_589_nm_per_μm": 0, "efficiency_of_an_ideal_solar_cell_0.5_μm_thick_by_direct_absorption_percent": 0.8}, "ground_state": {"method": "r²SCAN+U", "program": "dft", "energy_above_hull_meV_per_atom": 27, "magnetic_order": "ferromagnetic", "kind_of_order_is_decided_in_this_method": false}, "notes_on_the_results": {"notes": ["Every transition is moved up by 0.77 eV, which makes the least direct gap 3.43 eV, as in HSE06. The band gap in HSE06 is 3.30 eV, and without phonons nothing is absorbed between the two.", "The transition across r²SCAN+U's least direct gap, at M, is forbidden or nearly so: its Kane energy 2|p|²/m is under 0.01 eV. No transition at that point up to 3.0 eV higher has a mean Kane energy of 1 eV.", "The polarisations' onsets lie close together: their spread, from where one reaches 1 per μm to where all do, is 0.06 eV.", "Up to 10 eV, the mean ε₂, smoothed by 0.1 eV, has peaks of 0.19 at 3.7 eV, 0.78 at 4.8 eV and 1.3 at 8.2 eV.", "The remaining notes are on the crystal's structure and ground state.", "Another structure of this formula, in space group P6_3/mmc too, with much the same sites, lies 6 meV per atom below the crystal.", "The magnetic order is undecided, since the lowest states are too close to rank with confidence.", "The gap depends on the order: in r²SCAN+U and on the same k-points, another state, with opposed spins and no net moment, has a gap that is 0.07 eV wider."]}, "run_times": {"this_property": ["HSE06 single point with band energies, 2 runs (24 atoms, 32 k-points, bands at 3 k-points, spin-polarised): 2.9 to 3.0 min each on 16 vCPUs (AMD EPYC).", "PBEsol+U single point, 6 runs (24 atoms, 9 k-points, spin-polarised): 8 to 87 s each on 4 vCPUs (AMD EPYC), summing to 4.0 min.", "PBEsol+U search for the lowest filling of the orbitals (24 atoms, 9 k-points, spin-polarised, light settings): 2.5 min on 4 vCPUs (AMD EPYC).", "r²SCAN+U single point with independent-particle optics, 2 runs (24 atoms, 192 k-points, spin-polarised): 37 s (1 k-point for the optics, 63 empty bands) and 13 min (98 empty bands, k·p interpolation between the k-points) on 16 vCPUs (AMD EPYC).", "Together these used 5.6 vCPU-hours."]}}